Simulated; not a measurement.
{"formula": "ZnSe", "space_group": "F-43m", "property": "a dopant's or impurity's charge states, levels and formation energy", "of": {"defect": "interstitial P"}, "series": ["Guests between the atoms in ZnSe (F-43m)", "P between the atoms in different crystals"], "results": {"r²SCAN": {"method": {"name": "r²SCAN supercell at one k-point, searched from several starting structures in PBEsol, corrected for its size, and set against HSE06's band edges, with the energies of the states that are stable or nearly so from a larger supercell of 128 atoms", "program": "VASP 6.6.1 for the supercells and the alignment of the band edges, and our DFT code for the host's permittivities, gap in HSE06 and competing phases, with our own scripts for the search, the relaxations and the size correction", "known_error": "As it's run here, against 10 measured levels of interstitials (all in Si or Ge), this method was 0.08 eV off on average, or 7% of the gap (18% at worst), where guessing mid-gap is 27% off. Any that it didn't find in the gap (2) count as at its edge. That passed our mark. The tests of the method as it's run here weren't blind: the calculation, and our rules for which values count, were refined after results on those cases had been seen, though nothing was fitted to them. Localised holes have come out as much as 0.8 eV too deep, which for Zn in Ga₂O₃ was 108% of the measured depth. Formation energies were checked only for 8 interstitial 3d metals in Si, and were 0.43 eV (16%) from measured ones on average, and mostly too low.", "formation_energies": "They are VASP's, all shifted by under 0.01 eV, which is our DFT code's difference from it on single points at a charge of −1, each with its own elements. That is because VASP's PAW files here are lighter."}, "values": {"host_band_gap_in_HSE06_eV": 2.42, "stable_charges": [3, 2, 1, 0, -1], "further_charges_may_be_stable": true, "transition_levels": [{"charges": "+3/+2", "above_valence_band_eV": 0.12, "below_conduction_band_eV": 2.3}, {"charges": "+2/+1", "above_valence_band_eV": 0.26, "below_conduction_band_eV": 2.16}, {"charges": "+1/0", "above_valence_band_eV": null, "below_conduction_band_eV": null}, {"charges": "0/-1", "rests_on": "the carrier's orbital in the distorted cell without it, which avoids self-interaction", "above_valence_band_eV": 1.65, "below_conduction_band_eV": 0.77, "kind": "hole localised at the defect"}], "formation_energy_with_fermi_level_at_valence_band_top_eV": {"+3": 1.96, "+2": 2.09, "+1": 2.35, "0": 3.41, "-1": 5.05}, "formation_energy_with_fermi_level_in_mid_gap_eV": 3.41, "growth_for_these_energies": {"favours_the_defect": "most", "chemical_potentials_from_elements_at_0_K_eV": {"P": 0.0}, "in_equilibrium_with": ["elemental P"]}, "unpaired_electrons": {"+3": 0, "+2": 1, "+1": 0, "0": 1, "-1": 0}, "capture_of_a_carrier": {"charge_before": 0, "captures": "electron", "zero_phonon_line_eV": 0.77, "relaxation_energy_eV": 0.37, "mean_phonon_energy_meV": 26, "huang_rhys_factor": 14.6, "classical_barrier_to_nonradiative_capture_eV": 0.11, "emission_peak_if_radiative_eV": 0.4, "emission_width_at_300_K_eV": 0.34}}, "bader_charges": {"method": "Bader's partition of r²SCAN's density in our DFT code, on VASP's structures and spins, in units of e. They are usually much smaller than formal charges.", "by_the_cell's_charge": {"+3": {"guest": 0.34, "nearest_neighbours": [{"element": "Zn", "count": 3, "mean_charge": 0.84, "in_the_perfect_crystal": 0.84}, {"element": "Se", "count": 3, "mean_charge": -0.58, "in_the_perfect_crystal": -0.84}]}, "+2": {"guest": 0.16, "nearest_neighbours": [{"element": "Zn", "count": 1, "mean_charge": 0.77, "in_the_perfect_crystal": 0.84}, {"element": "Se", "count": 2, "mean_charge": -0.56, "in_the_perfect_crystal": -0.84}]}, "+1": {"guest": -0.04, "nearest_neighbours": [{"element": "Zn", "count": 1, "mean_charge": 0.73, "in_the_perfect_crystal": 0.84}, {"element": "Se", "count": 2, "mean_charge": -0.62, "in_the_perfect_crystal": -0.84}]}, "−1": {"guest": -0.58, "nearest_neighbours": [{"element": "Zn", "count": 3, "mean_charge": 0.79, "in_the_perfect_crystal": 0.84}, {"element": "Se", "count": 1, "mean_charge": -0.65, "in_the_perfect_crystal": -0.84}]}}}, "second_code": {"method": "Our DFT code repeated the stable states in r²SCAN as single points on VASP's structures and spins, with its own PAW files and its own energies of the elements. It then searched each for a lower electronic state, with the spin free and the atoms held. The structures, the band edges, any change in a larger supercell and any hydrogen-like estimate are taken from the first calculation, so those aren't checked. For a localised carrier only the closed shell at its structure was repeated, since its energy is taken from that.", "levels_above_valence_band": {"(+3/+2)": {"VASP_eV": 0.12, "dft_eV": 0.15, "difference_as_percent_of_the_gap": 1.2}, "(+2/+1)": {"VASP_eV": 0.26, "dft_eV": 0.27, "difference_as_percent_of_the_gap": 0.3}, "(0/−1)": {"VASP_eV": 1.65, "dft_eV": 1.64, "difference_as_percent_of_the_gap": -0.4}}, "formation_energy_from_the_elements_in_mid_gap": {"VASP_eV": 3.41, "dft_eV": 3.41, "difference_as_percent": 0.0}, "search_by_charge": {"+3": "It found no state more than 0.05 eV lower.", "+2": "It found no state more than 0.05 eV lower.", "+1": "It found no state more than 0.05 eV lower.", "−1": "It found no state more than 0.05 eV lower."}}, "g0w0": {"method": "Our DFT code ran G₀W₀ from r²SCAN, without spin–orbit coupling, on the host's own cell, with a k-mesh of 4×4×4, and on the defect's closed shells, with the supercell's 54 sites and one k-point. A closed shell's quasiparticle gives the level with the atoms held, and our own code corrects that for the cell's size, taking its charge as a point. VASP's energy of the relaxation that follows is added where an electron leaves, and subtracted where one arrives. A level that takes several electrons at once is the mean of its steps. These levels weren't converged in the cell's size or checked against measurements, and a d or f level can depend strongly on the functional from which G₀W₀ starts.", "host's_gap_eV": 2.77, "levels": {"(+3/+2)": {"r²SCAN's_level_as_percent_of_HSE06's_gap": 5, "G₀W₀'s_level_above_its_valence_band_eV": 0.39, "as_percent_of_its_gap": 14, "steps": [{"from_charge": 3, "to_charge": 2, "G₀W₀'s_level_with_the_atoms_held_eV": 1.34, "r²SCAN's_relaxation_energy_eV": 0.94, "change_in_a_larger_supercell_eV": -0.01}]}, "(+2/+1)": {"r²SCAN's_level_as_percent_of_HSE06's_gap": 11, "G₀W₀'s_level_above_its_valence_band_eV": 0.42, "as_percent_of_its_gap": 15, "steps": [{"from_charge": 1, "to_charge": 2, "G₀W₀'s_level_with_the_atoms_held_eV": 0.07, "r²SCAN's_relaxation_energy_eV": 0.35}]}}}}, "HSE06": {"method": {"name": "HSE06 supercell at one k-point, with the atoms relaxed from where r²SCAN left them after a search in PBEsol, and corrected for its size, with r²SCAN's changes of energy in a larger supercell of 128 atoms", "program": "Our DFT code, after the semilocal runs in VASP 6.6.1, with our own scripts for the search, the relaxations and the size correction", "known_error": "As it's run here, against 9 measured levels of interstitials (all in Si or Ge), this method was 0.13 eV off on average, or 12% of the gap (28% at worst), where guessing mid-gap is 26% off. Any that it didn't find in the gap (2) count as at its edge. That missed our pass mark, since it lacked over a fifth of the levels. It gave no value for 1 more. The tests of the method as it's run here weren't blind: the calculation, and our rules for which values count, were refined after results on those cases had been seen, though nothing was fitted to them. It usually binds a localised hole less deeply than the study in r²SCAN does."}, "values": {"host_band_gap_eV": 2.42, "stable_charges": [3, 1, 0, -1], "further_charges_may_be_stable": true, "transition_levels": [{"charges": "+3/+1", "above_valence_band_eV": 0.25, "below_conduction_band_eV": 2.17}, {"charges": "+1/0", "above_valence_band_eV": 1.34, "below_conduction_band_eV": 1.08}, {"charges": "0/-1", "above_valence_band_eV": 1.49, "below_conduction_band_eV": 0.93}], "capture_of_a_carrier": {"charge_before": 0, "captures": "hole", "zero_phonon_line_eV": 1.34, "relaxation_energy_eV": 0.99, "mean_phonon_energy_meV": null, "huang_rhys_factor": null, "classical_barrier_to_nonradiative_capture_eV": null, "emission_peak_if_radiative_eV": null, "emission_width_at_300_K_eV": null}}}, "DD-RSH-CAM": {"method": {"name": "DD-RSH-CAM supercell at one k-point, with the atoms relaxed from where r²SCAN left them after a search in PBEsol, and corrected for its size, with r²SCAN's changes of energy in a larger supercell of 128 atoms", "program": "Our DFT code, after the semilocal runs in VASP 6.6.1, with our own scripts for the search, the relaxations and the size correction", "known_error": "As it's run here, against 9 measured levels of interstitials (all in Si or Ge), this method was 0.23 eV off on average, or 20% of the gap (54% at worst), and mostly too high, where guessing mid-gap is 26% off. Any that it didn't find in the gap (2) count as at its edge. That missed our pass mark, since it lacked over a fifth of the levels. It gave no value for 1 more. The tests of the method as it's run here weren't blind: the calculation, and our rules for which values count, were refined after results on those cases had been seen, though nothing was fitted to them. Localised holes have come out over 1 eV too deep, which for Li in MgO is over 150% of the measured depth."}, "values": {"host_band_gap_eV": 3.08, "stable_charges": [3, 1, 0, -1], "further_charges_may_be_stable": true, "transition_levels": [{"charges": "+3/+1", "above_valence_band_eV": 0.55, "below_conduction_band_eV": 2.53}, {"charges": "+1/0", "above_valence_band_eV": 1.73, "below_conduction_band_eV": 1.36}, {"charges": "0/-1", "above_valence_band_eV": 1.82, "below_conduction_band_eV": 1.27}], "capture_of_a_carrier": {"charge_before": 0, "captures": "hole", "zero_phonon_line_eV": 1.73, "relaxation_energy_eV": 1.11, "mean_phonon_energy_meV": null, "huang_rhys_factor": null, "classical_barrier_to_nonradiative_capture_eV": null, "emission_peak_if_radiative_eV": 0.61, "emission_width_at_300_K_eV": null}}}}, "agreement": "The functionals r²SCAN, HSE06 and DD-RSH-CAM agree that this defect can turn positive (a donor level) or negative (an acceptor level), but not on its charges: in r²SCAN it is stable at a charge of +3, +2, +1, 0 and −1; in HSE06 and DD-RSH-CAM at +3, +1, 0 and −1. A level counts here however deep it is, and needn't dope the crystal. Further charges may be stable in each. Of the levels that can be compared, (0/−1) differs most: r²SCAN, HSE06 and DD-RSH-CAM put it 68%, 62% and 59% of the way up their gaps, and differ by 9% of the gap. Levels that aren't settled in r²SCAN are left out of this comparison, and may differ more. These results aren't independent: the hybrids start from r²SCAN's structures and spins, or from each other's, and try no other charge, and r²SCAN takes HSE06's band edges.", "formation_energy_from_the_elements_in_mid_gap": {"about": "The guest comes from its element at 0 K, and any atom that it replaces returns to its own, so no compound limits their chemical potentials. The Fermi level is in the middle of HSE06's gap, and each method has its own lowest charge there. The elements have r²SCAN's structures and magnetic orders in each method, but for weak moments and moves worth under 0.05 eV, and any change that r²SCAN found in a larger supercell is added in each. Unless it's noted otherwise, the r²SCAN and rev-vdW-DF2 values are VASP's, shifted by our DFT code's difference from it on single points in r²SCAN. The HSE06 value comes from the same code and supercells as its levels, with no dispersion forces. The rev-vdW-DF2 value comes from single points in VASP on r²SCAN's structures and spins, at each charge within 0.5 eV of the lowest in r²SCAN. HSE06's and rev-vdW-DF2's formation energies haven't been checked against measurements. The charge in mid-gap is 0 in r²SCAN, +1 in HSE06.", "r²SCAN": {"program": "VASP, shifted towards our DFT code", "charge": 0, "energy_eV": 3.41}, "HSE06": {"program": "our DFT code", "charge": 1, "energy_eV": 3.59, "by_charge_with_fermi_level_at_valence_band_top_eV": {"+3": 1.88, "+1": 2.38, "0": 3.72, "−1": 5.21}}, "rev-vdW-DF2": {"no_value": "In r²SCAN the state in mid-gap has a localised carrier that this functional isn't expected to hold, so it wasn't run."}, "agreement": {"on_the_sign": "they agree", "spread_eV": 0.18, "spread_as_percent_of_the_mean_size": 5}}, "explaining_quantities": {"about": "These are for the first supercell, and the charges that came out stable, except those whose energy is only an estimate. Each functional relaxes from the last one's structure, and stops once it's predicted to gain under 8 meV more (16 in r²SCAN, after its first step), so distances may be a few hundredths of an Å off its own minimum, or still the last one's. One k-point can split bonds that should be equal, by as much as 6% for a soft centre in a narrow gap, and so a splitting of that size doesn't show a real distortion. A guest's move off its site may be false too. Orbitals are Kohn–Sham ones at the supercell's one k-point, which misses the band edges, and count from that functional's own valence-band top with no correction for the cell's charge, so they aren't transition levels. The nearest atoms needn't all be bonded.", "host_band_edges_on_r²SCAN's_structure_with_the_mean_potentials_aligned": {"r²SCAN": {"valence_band_top_eV": 0.0, "conduction_band_bottom_eV": 1.86}, "HSE06": {"valence_band_top_eV": -0.34, "conduction_band_bottom_eV": 2.08}}, "host_static_permittivity_in_r²SCAN_principal_values": [9.5, 9.5, 9.5], "r²SCAN": {"moments_and_shares": "within VASP's atomic spheres", "by_charge": {"+3": {"nearest_atoms_Å": {"Se": [2.33, 2.36, 2.37], "Zn": [2.69, 2.74, 2.74]}, "largest_move_of_a_host_atom_Å": 0.48, "the_cell's_moment_μB": 0, "highest_filled_orbital": {"eV": -0.18, "percent_on_the_guest": 0}, "lowest_empty_orbital": {"eV": 1.38, "percent_on_the_guest": 30}}, "+2": {"nearest_atoms_Å": {"Se": [2.28, 2.3], "Zn": [2.35, 2.95]}, "largest_move_of_a_host_atom_Å": 1.06, "the_cell's_moment_μB": 1, "moment_on_the_guest_μB": 0.22, "highest_filled_orbital": {"eV": -0.13, "percent_on_the_guest": 22}, "lowest_empty_orbital": {"eV": 0.51, "percent_on_the_guest": 29}}, "+1": {"nearest_atoms_Å": {"Zn": [2.22, 3.0], "Se": [2.32, 2.36]}, "largest_move_of_a_host_atom_Å": 1.06, "the_cell's_moment_μB": 0, "highest_filled_orbital": {"eV": 0.36, "percent_on_the_guest": 27}, "lowest_empty_orbital": {"eV": 2.17, "percent_on_the_guest": 31}}, "0": {"nearest_atoms_Å": {"Se": [2.2], "Zn": [2.26, 2.39, 2.43]}, "largest_move_of_a_host_atom_Å": 1.39, "percent_of_the_trapped_carrier_on_the_guest": 21}, "-1": {"nearest_atoms_Å": {"Zn": [2.24, 2.3, 2.3], "Se": [2.26]}, "largest_move_of_a_host_atom_Å": 1.6, "the_cell's_moment_μB": 0, "highest_filled_orbital": {"eV": 1.02, "percent_on_the_guest": 14}, "lowest_empty_orbital": {"eV": 2.97, "percent_on_the_guest": 0}}}}, "HSE06": {"moments_and_shares": "Hirshfeld's and Voronoi's, in our DFT code", "by_charge": {"+3": {"nearest_atoms_Å": {"Se": [2.3, 2.32, 2.33], "Zn": [2.71, 2.75, 2.76]}, "largest_move_of_a_host_atom_Å": 0.49, "the_cell's_moment_μB": 0, "highest_filled_orbital": {"eV": -0.21, "percent_on_the_guest": 1}, "lowest_empty_orbital": {"eV": 2.1, "percent_on_the_guest": 25}}, "+1": {"nearest_atoms_Å": {"Zn": [2.24, 3.0], "Se": [2.3, 2.34]}, "largest_move_of_a_host_atom_Å": 1.07, "the_cell's_moment_μB": 0, "highest_filled_orbital": {"eV": 0.39, "percent_on_the_guest": 30}, "lowest_empty_orbital": {"eV": 2.92, "percent_on_the_guest": 30}}, "0": {"nearest_atoms_Å": {"Se": [2.2], "Zn": [2.28, 2.41, 2.48]}, "largest_move_of_a_host_atom_Å": 1.36, "the_cell's_moment_μB": 1, "moment_on_the_guest_μB": 0.3, "highest_filled_orbital": {"eV": 0.61, "percent_on_the_guest": 26}, "lowest_empty_orbital": {"eV": 1.76, "percent_on_the_guest": 28}}, "-1": {"nearest_atoms_Å": {"Zn": [2.25, 2.31, 2.31], "Se": [2.26]}, "largest_move_of_a_host_atom_Å": 1.63, "the_cell's_moment_μB": 0, "highest_filled_orbital": {"eV": 1.07, "percent_on_the_guest": 17}, "lowest_empty_orbital": {"eV": 3.58, "percent_on_the_guest": 0}}}}, "DD-RSH-CAM": {"moments_and_shares": "Hirshfeld's and Voronoi's, in our DFT code", "by_charge": {"+3": {"nearest_atoms_Å": {"Se": [2.29, 2.32, 2.32], "Zn": [2.72, 2.76, 2.77]}, "largest_move_of_a_host_atom_Å": 0.5, "the_cell's_moment_μB": 0, "highest_filled_orbital": {"eV": -0.23, "percent_on_the_guest": 1}, "lowest_empty_orbital": {"eV": 2.55, "percent_on_the_guest": 26}}, "+1": {"nearest_atoms_Å": {"Zn": [2.26, 2.99], "Se": [2.29, 2.32]}, "largest_move_of_a_host_atom_Å": 1.1, "the_cell's_moment_μB": 0, "highest_filled_orbital": {"eV": 0.49, "percent_on_the_guest": 32}, "lowest_empty_orbital": {"eV": 3.45, "percent_on_the_guest": 30}}, "0": {"nearest_atoms_Å": {"Se": [2.2], "Zn": [2.3, 2.42, 2.5]}, "largest_move_of_a_host_atom_Å": 1.35, "the_cell's_moment_μB": 1, "moment_on_the_guest_μB": 0.33, "highest_filled_orbital": {"eV": 0.77, "percent_on_the_guest": 27}, "lowest_empty_orbital": {"eV": 2.29, "percent_on_the_guest": 30}}, "-1": {"nearest_atoms_Å": {"Se": [2.25], "Zn": [2.27, 2.32, 2.32]}, "largest_move_of_a_host_atom_Å": 1.62, "the_cell's_moment_μB": 0, "highest_filled_orbital": {"eV": 1.18, "percent_on_the_guest": 19}, "lowest_empty_orbital": {"eV": 4.22, "percent_on_the_guest": 0}}}}}, "structure": {"host": {"relaxed_in": "r²SCAN", "relaxed_by": "our DFT code", "cell": {"a": 5.667}, "sites": [["Zn", "4a", 0, 0, 0], ["Se", "4c", 0.25, 0.25, 0.25]], "starting_structure": "a measured one from the Crystallography Open Database"}, "defect_in_r²SCAN": {"supercell_vectors_Å": [[-8.5, 0.0, 8.5], [0.0, 8.5, 8.5], [-8.5, 8.5, 0.0]], "the_16_nearest_atoms_from_the_guest_by_charge_Å": {"+3": [["Se", -0.3, -0.34, -2.28], ["Se", 2.32, -0.32, 0.34], ["Se", -0.35, 2.31, 0.39], ["Zn", 1.06, -2.21, -1.09], ["Zn", -2.29, 1.19, -0.91], ["Zn", 1.04, 1.11, 2.28], ["Zn", -1.79, -1.78, 1.83], ["Se", -0.42, -3.3, 0.45], ["Se", -3.33, -0.43, 0.49], ["Se", -0.44, -0.42, 3.36], ["Zn", 1.09, 1.12, -3.85], ["Zn", 1.07, 3.9, -1.04], ["Zn", 3.89, 1.13, -1.07], ["Se", 2.45, 2.49, -2.42], ["Zn", 3.83, -1.89, 1.97], ["Zn", -2.02, -1.92, -3.89]], "+2": [["Se", 0.58, -0.64, -2.11], ["Se", 0.44, 2.14, 0.72], ["Zn", -2.16, 0.73, -0.55], ["Zn", 1.91, -2.17, -0.57], ["Zn", 1.85, 0.7, 2.28], ["Se", -2.91, -0.83, 1.02], ["Zn", -1.09, -2.07, 2.22], ["Se", 3.26, -0.67, 0.81], ["Se", 0.31, -3.46, 0.76], ["Se", 0.3, -0.64, 3.6], ["Se", -2.66, 2.27, -2.16], ["Zn", 1.85, 0.96, -3.55], ["Zn", 1.8, 3.63, -0.79], ["Zn", -1.14, -2.08, -3.47], ["Se", 3.26, 2.21, -2.07], ["Zn", -1.21, 3.63, 2.27]], "+1": [["Zn", -2.04, 0.67, -0.55], ["Se", 0.79, -0.69, -2.07], ["Se", 0.59, 2.13, 0.83], ["Zn", 2.04, -2.15, -0.49], ["Zn", -0.99, -1.95, 2.19], ["Zn", 1.97, 0.71, 2.34], ["Se", -2.91, -0.81, 1.13], ["Se", 0.43, -3.44, 0.84], ["Se", 3.39, -0.68, 0.9], ["Se", 0.43, -0.63, 3.69], ["Se", -2.59, 2.3, -2.07], ["Zn", -0.95, -2.04, -3.36], ["Zn", 1.97, 0.96, -3.45], ["Zn", 1.89, 3.6, -0.68], ["Zn", -1.04, 3.56, 2.28], ["Se", 3.39, 2.23, -1.98]], "0": [["Se", -1.51, 0.14, 1.6], ["Zn", 0.87, 1.93, -0.81], ["Zn", -1.87, -1.17, -0.93], ["Zn", 0.93, -1.15, 1.94], ["Se", 2.24, 0.34, -2.21], ["Se", 2.34, -2.57, 0.55], ["Se", -0.51, -2.6, -2.33], ["Zn", 0.87, -1.07, -3.67], ["Zn", 3.69, -1.05, -0.84], ["Zn", -2.28, 2.2, 2.36], ["Se", -0.59, 3.23, -2.23], ["Se", 2.28, 3.25, 0.63], ["Se", -3.35, 0.33, -2.21], ["Se", 2.25, 0.33, 3.39], ["Zn", 0.88, -3.95, -0.85], ["Se", -3.38, -2.47, 0.58]], "-1": [["Zn", 0.84, 1.89, -0.84], ["Se", -1.6, 0.11, 1.59], ["Zn", 1.04, -1.11, 1.72], ["Zn", -1.73, -1.1, -1.05], ["Se", 2.25, 0.31, -2.25], ["Se", 2.46, -2.64, 0.42], ["Se", -0.43, -2.64, -2.46], ["Zn", -2.23, 2.18, 2.22], ["Se", 2.35, 3.22, 0.5], ["Se", -0.5, 3.22, -2.36], ["Se", 2.36, 0.31, 3.26], ["Se", -3.26, 0.31, -2.36], ["Zn", 3.77, -1.11, -0.97], ["Zn", 0.96, -1.11, -3.78], ["Se", -0.41, -2.51, 3.28], ["Se", -3.29, -2.51, 0.42]]}}}, "notes": {"on all the methods": ["Charges from +3 to −3 were calculated, in a supercell of 54 atoms whose images lie 12.0 Å apart. There, at one mean-value k-point, away from Γ, VASP relaxed 107 defect structures with PBEsol, and then, with r²SCAN, the best at each charge that the defect held. A relaxation stops, often at its first step in the second functional, once it is predicted to gain under 4 meV more in the first or 8 meV in the second (16 after its first step), and that gain is counted. One that runs out of steps may have up to 50 meV left. The size correction (after Kumagai and Oba) uses a static permittivity of 9.5. Of the structures in PBEsol, 60 began from random places, at charges of +3, +2, +1, 0 and −1. Where PBEsol left other forms near the best there, the lowest few were relaxed in r²SCAN too. Last, twelve in PBEsol began from the best structure of a nearby charge. That stage found no clearly lower state that is counted.", "Only its likeliest places and some random ones were calculated, so a lower one may have been missed.", "A guest that takes a host atom's site, and leaves that atom between the others, can count as this defect too, but the search often misses such forms. The values aren't compared with those of the two as separate defects, which may cost less.", "Only the nearest neighbours are listed, so longer bonds may be left out.", "Every value leaves out spin–orbit coupling, which in r²SCAN narrows the host's gap by 0.12 eV (7%).", "The host was relaxed with its symmetry kept. On a coarser k-mesh that both codes took, VASP's gap with the supercell's PAW files differs from our DFT code's in HSE06 by −0.020 eV (−0.8%), and in DD-RSH-CAM by −0.033 eV (−1.1%).", "DD-RSH-CAM's share of exact exchange comes from the electronic permittivity in r²SCAN, and wasn't made self-consistent. Fitted to the screening in the random-phase approximation on r²SCAN's bands, its inverse range is 1.23 Å⁻¹.", "The search can still miss a lower structure. In 91 settled defects of a random sample, twelve further random starting structures at each charge that they held lowered the least energy at some Fermi level by over 0.1 eV in 11, in r²SCAN's first supercell. The median of those falls was 0.4 eV (17% of the gap), and the largest 1.9 eV. Counting unstable charges too, 27 of 424 states fell by over 0.1 eV. This record's values include no such further random structures.", "To scale any error here, 0.1 eV is 4.1% of this crystal's gap in HSE06. The tests and other runs of ours that the methods' notes cite mostly used earlier builds of the programs."], "on r²SCAN": ["Aligned by the mean electrostatic potential, HSE06's valence-band top lies 0.34 eV below r²SCAN's, and its conduction-band bottom 0.22 eV above r²SCAN's, whose gap is 1.86 eV with the supercell's settings. Unless it is said below, a deep level stays put while those edges move, so its depth changes by that edge's shift.", "With r²SCAN, VASP also relaxed the states that are stable or nearly so in a larger supercell, of 128 atoms whose images lie 16.0 Å apart, and corrected them likewise. That changed their energies by −0.02 eV at +3, −0.03 eV at +2, −0.03 eV at +1, +0.06 eV at 0, +0.09 eV at 0 with the hole trapped and +0.04 eV at −1. The results include those changes, while the structures and the relaxation that follows a capture are the first cell's. Any other charge takes the change of the nearest one that was repeated without a trapped carrier. Counting from the valence-band top, the first cell alone gave (+2/+1) at 0.26 eV; (+1/0) unsettled at 0.94 eV; (0/−1) at 1.70 eV.", "The level (+1/0) isn't settled, since if the localised hole comes out too deep, it comes out too near the valence band. The crossing (+1/−1) doesn't depend on that, and lies 1.35 eV above the valence-band top. At the level (0/−1) the hole is localised on and around one Se (one with 3 Zn neighbours). Its energy is taken from the orbital that it empties, in the distorted cell with that orbital filled, since r²SCAN would spread it out, and moves with the valence-band top from r²SCAN to HSE06.", "At a charge of −1, it has 3 Zn at 2.24 to 2.30 Å and 1 Se at 2.26 Å, and one Se atom has moved 1.6 Å away from it. At a charge of +1, it has 1 Zn at 2.22 Å and 2 Se at 2.32 to 2.36 Å, and one Zn atom has moved 1.1 Å away from it. At a charge of +2, with one unpaired electron and 34% of the atoms' spin on one P, it has 2 Se at 2.29 Å and 1 Zn at 2.35 Å, and one Zn atom has moved 1.1 Å away from it. At a charge of +3, it has 3 Se at 2.33 to 2.37 Å and 3 Zn at 2.69 to 2.74 Å. At a charge of 0 the defect has the localised hole. 40% of its orbital is on one Se, with 21% on one P and 7% on one Zn nearby. The Se's 3 bonds to Zn, of 2.26 to 2.91 Å, change by between −0.13 and +0.07 Å. The Se moves 0.25 Å relative to those neighbours.", "At a charge of 0 the defect can capture an electron from the conduction-band bottom, which frees 0.77 eV. The atoms then move, by 3.9 amu^½ Å in mass-weighted distance, and give 0.37 eV to phonons, so the emission peaks at 0.40 eV. Of that relaxation, 0.12 eV is the correction for the cell's size, mostly for the ions' polarisation beyond it. The motion and its forces are only those within the cell. By the forces that set off that motion, the phonons' mean energy is 26 meV, and so the Huang–Rhys factor is 15. That makes the band 0.23 eV wide at half its height in the cold, and 0.34 eV at 300 K. The two states' parabolas cross 0.11 eV up, which is the classical barrier to capture without light. Any error in HSE06's gap passes into these energies. Stiff modes rule the phonons' mean energy, so the Huang–Rhys factor is a lower bound. In our tests of an earlier version of this method in GaN, emission peaks were 0.15 to 0.9 eV too low, or 4 to 26% of its gap.", "That near the valence-band top, and at so high a charge, (+3/+2) and (+2/+1) may not lie in the gap at all, given the error of the correction for the cell's size. The search stops at a charge of +3, though the defect may have more electrons to lose. So a level may be missing, and the formation energy too high where the Fermi level is low.", "These numbers aren't settled, and are only for information. Counted from the valence-band top, the runs put the level (+1/0) at 1.06 eV.", "With the Fermi level at the valence-band top, the formation energy is 9.89 eV at a charge of −2 and 13.30 eV at −3. By these runs those charges are never stable, and in a larger cell the defect may not keep them.", "The size correction reaches 1.9 eV in the first supercell, so the energy at a charge of +3 is less sure. The level (+3/+2) lies inside r²SCAN's own valence band, and would leave the gap if it moved with that edge to HSE06's. The level (+2/+1) lies inside r²SCAN's own valence band, and would leave the gap if it moved with that edge to HSE06's. The charges +2 and 0 are stable by 0.29 eV at most, which is within this method's error, so they may not all be stable. HSE06 often makes so wide a gap too narrow, by a few tenths of an eV or, in the widest, by over 2 eV, so levels may lie further from one edge or both than is given, and one just inside the true gap may be missed. The edges' error also passes into the formation energies of charged states, and of those with a shallow or localised carrier.", "The chemical potentials rest on energies at 0 K in r²SCAN, by our DFT code, of the elements, the host and any competing phases, each relaxed within its symmetry and searched for lower magnetic states in small cells. Those phases were picked from lists of known and predicted crystals by earlier calculations and learned potentials' estimates, so one may have been missed. Unmeasured cells that seem to be only the host with a little of the guest weren't counted."], "on HSE06": ["Our DFT code then relaxed the perfect cell and eight of the defect's structures in HSE06, on the same lattice. The perfect cell's atoms hardly moved. The valence-band top is the perfect cell's highest level, moved by HSE06's step from its k-point to the true top, and the gap of 2.4 eV is HSE06's by our DFT code.", "At each structure's end our DFT code searched for a lower electronic state, with the net spin free. The atoms were held in that search, so it can miss a state that is lower only once they have moved. For the states that count it found none more than 0.03 eV lower.", "With r²SCAN, VASP also relaxed the states that are stable or nearly so in a larger supercell, of 128 atoms whose images lie 16.0 Å apart, and corrected them likewise. That changed their energies by −0.02 eV at +3, −0.03 eV at +2, −0.03 eV at +1, +0.09 eV at 0 and +0.04 eV at −1. HSE06 wasn't run in that cell, and its energies at those charges are given the same changes. Any other charge takes the change of the nearest one that was repeated without a trapped carrier. Where its own hole is spread and not trapped, that state takes the change of the one without it.", "As the Fermi level rises through the gap, the defect's charge goes from +3 to +1, then 0, then −1. (+3/+1) lies 0.25 eV above the valence-band top and 2.17 eV below the conduction-band bottom. It takes more than one electron at once, but there the charge +2 lies 0.04 eV higher, so near that a negative U isn't shown. (+1/0) lies 1.34 eV above the valence-band top and 1.08 eV below the conduction-band bottom. (0/−1) lies 1.49 eV above the valence-band top and 0.93 eV below the conduction-band bottom.", "Counting from the valence-band top, the study from r²SCAN's energies, in the same gap, has (+3/+2) at 0.12 eV; (+2/+1) at 0.26 eV; (+1/0) unsettled at 1.06 eV; (0/−1) at 1.65 eV. That study's energy at a charge of 0 isn't plain r²SCAN's, whose self-interaction tends to spread a carrier. The trapped hole's energy is taken from its orbital, as calculated in the same structure without that carrier.", "At a charge of −1, it has 3 Zn at 2.25 to 2.31 Å and 1 Se at 2.26 Å, and one Se atom has moved 1.6 Å away from it, and two Se have formed a bond of 2.85 Å. At a charge of 0, with one unpaired electron and 65% of the atoms' spin on one Se and one P, it has 1 Se at 2.20 Å and 3 Zn at 2.28 to 2.48 Å, and one Se atom has moved 1.4 Å away from it. At a charge of +1, it has 1 Zn at 2.24 Å and 2 Se at 2.30 to 2.34 Å, and one Zn atom has moved 1.1 Å away from it. At a charge of +3, it has 3 Se at 2.30 to 2.33 Å and 3 Zn at 2.71 to 2.76 Å.", "The defect's own relaxation in HSE06 gained 0.03 eV at +3, 0.02 eV at +2, 0.01 eV at +1, 0.01 eV at 0, 0.01 eV at −1, 0.01 eV at −2 and 0.01 eV at −3. With self-interaction taken out, the study in r²SCAN traps a hole 1.65 eV from the valence-band top, at a charge of 0. Methods can differ by half an eV or more on such a carrier, even on one structure.", "At a charge of 0 the defect can capture a hole from the valence-band top, which frees 1.34 eV. The atoms then rearrange, by 18.1 amu^½ Å in mass-weighted distance, and give 0.99 eV to phonons, so the emission peaks at 0.35 eV. Of that relaxation, 0.11 eV is the correction for the cell's size, mostly for the ions' polarisation beyond it. The motion and its forces are only those within the cell. An atom moves by 1.5 Å or more, even to the nearest copy of the final structure. Any error in HSE06's gap passes into these energies. So this capture's relaxation probably includes a step from one well to another, which one pair of parabolas doesn't describe, and no phonon energy, Huang–Rhys factor, barrier or width is given. By these energies so much of what the capture frees goes to phonons that it would hardly give light, so its peak is only for information. This hybrid's light, as it's calculated here, wasn't checked against measurement.", "That near the valence-band top, and at so high a charge, (+3/+1) may not lie in the gap at all, given the error of the correction for the cell's size. The search stops at a charge of +3, though the defect may have more electrons to lose. So a level may be missing where the Fermi level is low.", "The charge 0 is stable by only 0.07 eV, which is within this method's error, so it may not be stable at all. HSE06 often makes so wide a gap too narrow, by a few tenths of an eV or, in the widest, by over 2 eV, so levels may lie further from one edge or both than is given, and one just inside the true gap may be missed.", "The search can miss holes that are trapped on separate anions, and the hybrid was given a further start for them only where its notes say so, on one choice of atoms. So a state with several holes may lie lower than any here, by some tenths of an eV or more, which would move or add levels on the valence band's side."], "on DD-RSH-CAM": ["Our DFT code then relaxed the perfect cell and eight of the defect's structures in DD-RSH-CAM, on the same lattice. The perfect cell's atoms hardly moved. The valence-band top is the perfect cell's highest level, moved by DD-RSH-CAM's step from its k-point to the true top, and the gap of 3.1 eV is DD-RSH-CAM's by our DFT code. DD-RSH-CAM's share of exact exchange falls from 100% at short range to 16% at long range, which is the inverse of the crystal's electronic permittivity, and is half way between at 0.4 Å.", "At each structure's end our DFT code searched for a lower electronic state, with the net spin free. The atoms were held in that search, so it can miss a state that is lower only once they have moved. For the states that count it found none more than 0.03 eV lower.", "With r²SCAN, VASP also relaxed the states that are stable or nearly so in a larger supercell, of 128 atoms whose images lie 16.0 Å apart, and corrected them likewise. That changed their energies by −0.02 eV at +3, −0.03 eV at +2, −0.03 eV at +1, +0.09 eV at 0 and +0.04 eV at −1. DD-RSH-CAM wasn't run in that cell, and its energies at those charges are given the same changes. Any other charge takes the change of the nearest one that was repeated without a trapped carrier. Where its own hole is spread and not trapped, that state takes the change of the one without it.", "As the Fermi level rises through the gap, the defect's charge goes from +3 to +1, then 0, then −1. (+3/+1) lies 0.55 eV above the valence-band top and 2.53 eV below the conduction-band bottom. It takes more than one electron at once, but there the charge +2 lies 0.06 eV higher, so near that a negative U isn't shown. (+1/0) lies 1.73 eV above the valence-band top and 1.36 eV below the conduction-band bottom. (0/−1) lies 1.82 eV above the valence-band top and 1.27 eV below the conduction-band bottom.", "Counting from the valence-band top, the study from r²SCAN's energies, in HSE06's gap of 2.4 eV, has (+3/+2) at 0.12 eV; (+2/+1) at 0.26 eV; (+1/0) unsettled at 1.06 eV; (0/−1) at 1.65 eV. That puts (+3/+2) 2.30 eV, (+2/+1) 2.16 eV and (0/−1) 0.77 eV below HSE06's conduction-band bottom. That study's energy at a charge of 0 isn't plain r²SCAN's, whose self-interaction tends to spread a carrier. The trapped hole's energy is taken from its orbital, as calculated in the same structure without that carrier.", "At a charge of −1, it has 1 Se at 2.25 Å and 3 Zn at 2.27 to 2.32 Å, and one Se atom has moved 1.6 Å away from it. At a charge of 0, with one unpaired electron and 67% of the atoms' spin on one Se and one P, it has 1 Se at 2.20 Å and 3 Zn at 2.30 to 2.50 Å, and one Se atom has moved 1.4 Å away from it. At a charge of +1, it has 1 Zn at 2.26 Å and 2 Se at 2.29 to 2.32 Å, and one Zn atom has moved 1.1 Å away from it. At a charge of +3, it has 3 Se at 2.29 to 2.32 Å and 3 Zn at 2.72 to 2.77 Å.", "The defect's own relaxation in DD-RSH-CAM gained 0.05 eV at +3, 0.05 eV at +2, 0.04 eV at +1, 0.03 eV at 0, 0.03 eV at −1, 0.03 eV at −2 and 0.02 eV at −3. With self-interaction taken out, the study in r²SCAN traps a hole 1.65 eV from the valence-band top, at a charge of 0. Methods can differ by half an eV or more on such a carrier, even on one structure.", "At a charge of 0 the defect can capture a hole from the valence-band top, which frees 1.73 eV. The atoms then rearrange, by 18.2 amu^½ Å in mass-weighted distance, and give 1.11 eV to phonons, so the emission peaks at 0.61 eV. Of that relaxation, 0.11 eV is the correction for the cell's size, mostly for the ions' polarisation beyond it. The motion and its forces are only those within the cell. An atom moves by 1.5 Å or more, even to the nearest copy of the final structure. Any error in DD-RSH-CAM's gap passes into these energies. So this capture's relaxation probably includes a step from one well to another, which one pair of parabolas doesn't describe, and no phonon energy, Huang–Rhys factor, barrier or width is given. This hybrid's light, as it's calculated here, wasn't checked against measurement.", "The search stops at a charge of +3, though the defect may have more electrons to lose. So a level may be missing where the Fermi level is low.", "The charge 0 is stable by only 0.05 eV, which is within this method's error, so it may not be stable at all.", "The search can miss holes that are trapped on separate anions, and the hybrid was given a further start for them only where its notes say so, on one choice of atoms. So a state with several holes may lie lower than any here, by some tenths of an eV or more, which would move or add levels on the valence band's side."]}, "run_times": ["HSE06 single point, with a search for lower states, in our DFT code, 2 runs (54 to 55 atoms): 165 to 297 s each on 8 vCPUs (AMD EPYC, Intel Xeon).", "HSE06 relaxation, with a search for lower states, in our DFT code, 10 runs (54 to 55 atoms): 67 to 1,192 s each on 8 vCPUs (AMD EPYC, Intel Xeon).", "HSE06 band edges of the host in our DFT code (2 atoms): 4 s on 16 vCPUs (AMD EPYC).", "DD-RSH-CAM single point, with a search for lower states, in our DFT code, 2 runs (54 to 55 atoms): 207 to 495 s each on 8 vCPUs (AMD EPYC, Intel Xeon).", "DD-RSH-CAM relaxation, with a search for lower states, in our DFT code, 10 runs (54 to 55 atoms): 143 to 1,079 s each on 8 vCPUs (AMD EPYC, Intel Xeon).", "DD-RSH-CAM band edges of the host in our DFT code (2 atoms): 8 s on 16 vCPUs (AMD EPYC).", "HSE06 single point of a reference in our DFT code (4 atoms): 9 s on 8 vCPUs (AMD EPYC).", "r²SCAN single point, with a search for lower states, in our DFT code, 6 runs (54 to 55 atoms): 35 to 124 s each on 8 vCPUs (AMD EPYC, Intel Xeon).", "r²SCAN single point of a reference in our DFT code (4 atoms): 4 s on 8 vCPUs (AMD EPYC).", "G₀W₀ of the host in our DFT code (2 atoms): 6 s on 16 vCPUs (AMD EPYC).", "G₀W₀ of a doped supercell in our DFT code, 2 runs (55 atoms): 66 to 68 s each on 16 vCPUs (AMD EPYC)."]}